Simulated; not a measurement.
{"formula": "Tl3PaTe4", "space_group": "Cmmm", "property": "refractive index and optical absorption", "method": {"name": "r²SCAN+rVV10 by independent particles, moved to HSE06's gap, without excitons, local fields, phonons or spin–orbit coupling", "program": "dft", "known_error": "In our tests on 54 crystals with direct gaps over 1.2 eV, it missed the refractive index measured below the gap by 3% on average, while Abbe numbers were about a quarter too high, and absorption near the edge was often only half the measured."}, "notes": ["The onsets share the error of HSE06's gap. In our three tests on gaps that end in an empty f level, HSE06 without spin–orbit coupling lay 0 to 1.1 eV above the measured optical gap.", "Coordinates of k are in the reciprocal axes of the conventional cell.", "The remaining notes are on the crystal's structure and ground state.", "Few compounds of Pa have been made, so a missing competing phase is likelier than usual.", "With spin–orbit coupling a gap in r²SCAN+rVV10 is usually too narrow, so it needn't be nearer the real one than the gap without."], "caution": "Some of these results are doubtful; see the notes after them.", "values": {"refractive_index_at_long_wavelengths": 3.26, "electronic_permittivity": 10.6, "refractive_index_at_589_nm": 3.74, "refractive_index_at_589_nm_by_polarisation": {"along a": 3.4, "along b": 3.97, "along c": 3.83}, "birefringence_at_long_wavelengths": 0.174, "birefringence_at_589_nm": 0.576, "abbe_number": null, "onset_of_direct_absorption_at_1_per_μm_eV": 1.18, "onset_above_band_gap_eV": 0.56, "onset_of_direct_absorption_at_10_per_μm_eV": 1.95, "direct_absorption_at_589_nm_per_μm": 16, "efficiency_of_an_ideal_solar_cell_0.5_μm_thick_by_direct_absorption_percent": 12.8}, "structure": {"cell": {"a": 9.675, "b": 13.178, "c": 4.516}, "sites": [["Tl", "2a", 0, 0, 0], ["Tl", "4f", 0.25, 0.25, 0.5], ["Pa", "2b", 0.5, 0, 0], ["Te", "4h", 0.2842, 0, 0.5], ["Te", "4i", 0, 0.2776, 0]], "relaxed_in": "r²SCAN+rVV10", "starting_structure": "a calculated one from the Alexandria database"}, "ground_state": {"method": "r²SCAN+rVV10", "program": "dft", "energy_above_hull_meV_per_atom": 6, "magnetic_order": "none"}, "notes_on_the_results": {"notes": ["Every transition is moved up by 0.56 eV, which makes the least direct gap 0.97 eV, as in HSE06. The band gap in HSE06 is 0.62 eV, and without phonons nothing is absorbed between the two.", "The transition across r²SCAN+rVV10's least direct gap, at the zone-boundary point k = (0, 1, 0), is forbidden or nearly so: its Kane energy 2|p|²/m is under 0.01 eV. The first transition at that point whose mean Kane energy is 1 eV or more lies 2.31 eV higher.", "Some polarisation reaches 1 per μm at 1.14 eV, and at 1.29 eV all of them do, a spread of 0.14 eV. By axis, it is first reached at 1.29 eV along a, 1.26 eV along b and 1.14 eV along c.", "Up to 8 eV, the mean ε₂, smoothed by 0.1 eV, has peaks of 5.5 at 2.2 eV and 21 at 4.3 eV.", "Light of 589 nm lies above the direct gap, so the index there is the real part of a complex one, which we haven't tested and which can change fast with the wavelength. The mean index doesn't rise from 656 nm to 486, where it is 3.80 and 3.74, so it has no Abbe number.", "Sunlight (AM1.5G) offers 61.5 mA/cm² above the band gap of 0.62 eV, of which a film 500 nm thick on a mirror, with no reflection at its front, absorbs 40.9 by direct transitions. With only the radiative loss of a perfect absorber with that gap, a film's efficiency would be 12.8%. With so indirect a gap a real film also absorbs with a phonon's help, as silicon does, and could be far more efficient. That is as uncertain as the absorption near the edge.", "The shift exceeds the gap that it corrects, so the strength of the absorption near the edge is uncertain. If p, d or f levels of Tl, Pa and Te form a band edge, spin–orbit coupling mixes them, which can brighten a weak or forbidden transition, though not one that parity forbids, and can shrink the spread between polarisations. r²SCAN+rVV10 misplaces the f levels of Pa, so the transitions from or to them are unreliable.", "Spin–orbit coupling, which is left out, narrows the least direct gap by 0.25 eV, and may move the onsets by as much. A solar cell's efficiency could be far from this one.", "Spin–orbit coupling may invert these bands, which would make this spectrum's edge false.", "The remaining notes are on the crystal's structure and ground state.", "In r²SCAN+rVV10, a gap as narrow as this crystal's is often half the real one, or less.", "Spin–orbit coupling takes the ground state's density of states at the Fermi level from 0.00 to 0.45 per eV per atom."]}, "run_times": {"this_property": ["HSE06 single point with band energies, 2 runs (8 atoms, 54 k-points): 2.5 min (bands at 4 k-points) and 3.0 min (bands at 6 k-points) on 16 vCPUs (Intel Xeon).", "HSE06 single point (8 atoms, 54 k-points): 53 s on 16 vCPUs (Intel Xeon).", "r²SCAN+rVV10 single point with independent-particle optics (8 atoms, 120 k-points, 60-point k-mesh for the optics, 120 bands, k·p interpolation between the k-points): 83 s on 4 vCPUs (Intel Xeon).", "r²SCAN+rVV10 single point with independent-particle optics (8 atoms, 120 k-points, 1 k-point for the optics, 24 empty bands): 41 s on 4 vCPUs (Intel Xeon).", "Together these used 1.9 vCPU-hours."]}}